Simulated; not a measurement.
{"formula": "Ge", "space_group": "Fd-3m", "property": "sound speeds, the Debye temperature, and rough estimates of the thermal conductivity", "method": {"name": "Christoffel's equation for sound, starting from the crystal as relaxed in SCAN", "program": "VASP 6.6.1", "run_in": "SCAN", "by_quantity": ["Debye temperature, longitudinal speed of sound, transverse speed of sound: SCAN, from the elastic constants"], "in_general": "The elastic constants, from strained cells in the ground state's own method, give the speeds and the Debye temperature. Cahill's model gives the conductivity of a glass, and Slack's formula a rough one for the crystal, with no scattering calculated and the anharmonicity guessed from Poisson's ratio. In our test on 51 measured crystals, with r²SCAN's elastic constants, Slack's was typically off by a factor of 2.6, either way. The ground state's own program gives the stresses. Our own scripts fit the elastic constants to them, and apply the published formulas."}, "values": {"longitudinal_sound_speed_of_a_polycrystal_in_km/s": 5.22, "shear_sound_speed_of_a_polycrystal_in_km/s": 3.2, "Debye_mean_of_the_sound_speeds_in_km/s": 3.51, "highest_sound_speed_in_any_direction_in_km/s": 5.52, "lowest_sound_speed_in_any_direction_in_km/s": 2.73, "acoustic_impedance_of_a_polycrystal_in_MRayl": 27.7, "Debye_temperature_from_the_elastic_constants_in_K": 368, "least_lattice_thermal_conductivity_at_300_K_by_Cahill's_model_in_W/(m_K)": 0.74, "lattice_thermal_conductivity_at_300_K_by_Slack's_formula_in_W/(m_K)": null}, "structure": {"origin_choice": 2, "cell": {"a": 5.669}, "sites": [["Ge", "8a", 0.125, 0.125, 0.125]], "relaxed_in": "SCAN", "starting_structure": "a measured one from the Crystallography Open Database"}, "notes_on_the_results": {"notes": ["Sound, from the elastic constants by VASP's SCAN: in a polycrystal 5.22 km/s lengthwise and 3.20 in shear, from a bulk modulus of 72.4 GPa, a shear modulus of 54.1 GPa and a density of 5.30 g/cm³. Its acoustic impedance is 27.7 MRayl.", "The three waves' speeds in km/s are 4.86, 3.55 and 3.55 along a. Over all directions they range from 2.73 to 5.52.", "Debye temperature: 368 K, from a mean speed of 3.51 km/s, which is over the single crystal's directions and weights the slowest waves most.", "Cahill's model gives 0.74 W/(m K) at 300 K for the conductivity that its lattice would have as a glass, which is roughly the least that it could have.", "In SCAN it is a metal, whose electrons carry and scatter heat, so Slack's estimate is left out."]}, "run_times": {"this_calculation": ["The learned potential PET-OMat, finite-difference Hessian to precondition DFT's relaxation, 2 runs (2 atoms): 10 to 11 s each on 4 vCPUs (Intel Xeon).", "VASP, SCAN relaxation in a fixed cell for the elastic constants, 2 runs (2 atoms, 20×20×20 k-mesh, 3 steps): 11 to 15 min each on 16 vCPUs (AMD EPYC).", "Together these used 6.8 vCPU-hours."]}}